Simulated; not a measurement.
{"formula": "FeAs4", "space_group": "C222_1", "property": "orbital make-up of the electronic states", "method": {"name": "r²SCAN, with Löwdin's projections of the states", "program": "our DFT code", "known_error": "In our tests on 61 crystals, our DFT code and VASP agreed within 0.05 eV on a centre and 1 point on a share nine times in ten, but another choice of orbitals often changes a share by 10 to 60% of itself, and typically moves a centre by 0.1 eV, or by 0.3 for an early metal's d and 0.7 for a metal's p."}, "notes": ["Our DFT code projects the states on free atoms' orbitals, made orthogonal by Löwdin's method, and our own script averages over energy, so counts and shares are approximate.", "A shell's centre is the mean energy of the middle 80% of its filled states, over all its element's atoms, and its marks are the means around their 10% and 90% points. Its count includes its share of the bonds, so a formally empty shell has one too.", "Energies are from the valence-band top, and states are counted down to −12 eV, or −17 for As 4s and As 4p. A shell may have gaps between its marks, so its centre is a mean and needn't be a level. Weight in a distant band can pull a mark far out, and the centre too.", "The shares of the highest filled and the lowest empty state are means over any states that are degenerate with them. Those within 0.3 eV can differ, since a flatter band nearby can outweigh that state.", "The rest of the states lies in shells that aren't named, such as most elements' outer s, or in no orbital, as between the atoms. Most metals' empty p shells aren't projected on, so their neighbours' counts and shares take in part of that weight.", "The remaining notes are on the crystal's structure and ground state.", "r²SCAN puts the magnetic metals Cr, Fe and Co too low in energy beside many of their compounds, so one that has been made can seem unstable, most of all where that element is among its competing phases."], "caution": "The crystal's structure or ground state is in some doubt; see the notes after the results.", "values": {"filled_shells": {"Fe 3d": {"electrons_per_atom": 7.1, "centre_eV": -1.37, "lower_mark_eV": -3.6, "upper_mark_eV": -0.4}, "As 4s": {"electrons_per_atom": 1.7, "centre_eV": -11.17, "lower_mark_eV": -14.2, "upper_mark_eV": -5.9}, "As 4p": {"electrons_per_atom": 3.3, "centre_eV": -3.87, "lower_mark_eV": -9.1, "upper_mark_eV": -1.2}}, "shares_within_0.3_eV_of_the_valence_band_top_percent": {"Fe 3d": 71, "As 4p": 23, "As 4s": 3, "the rest": 3}, "shares_within_0.3_eV_of_the_conduction_band_bottom_percent": {"Fe 3d": 54, "As 4p": 27, "As 4s": 17, "the rest": 2}, "shares_of_the_highest_filled_state_percent": {"Fe 3d": 71, "As 4p": 23, "As 4s": 3, "the rest": 3}, "shares_of_the_lowest_empty_state_percent": {"Fe 3d": 68, "As 4s": 17, "As 4p": 14, "the rest": 1}}, "structure": {"cell": {"a": 5.389, "b": 10.97, "c": 5.931}, "sites": [["Fe", "4b", 0, 0.1787, 0.25], ["As", "8c", 0.1815, 0.1881, 0.6242], ["As", "8c", 0.2189, 0.4772, 0.7022]], "relaxed_in": "r²SCAN", "starting_structure": "a calculated one from the Alexandria database"}, "ground_state": {"method": "r²SCAN", "program": "our DFT code", "energy_above_hull_meV_per_atom": 30, "magnetic_order": "none"}, "notes_on_the_results": {"notes": ["The remaining notes are on the crystal's structure and ground state.", "Another structure of this formula, one built by analogy with a form of FeP₄, in space group C2/c, lies 13 meV per atom below the crystal.", "At its size, the gap in r²SCAN is typically 20 to 40% too narrow, by our tests, and can be under half the real one."]}, "run_times": {"this_property": ["Our DFT code, r²SCAN single point with density of states (10 atoms, 180 k-points, 1,440-point k-mesh for the density of states): 36 s on 16 vCPUs (AMD EPYC)."]}}